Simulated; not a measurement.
{"material": "amorphous Si₈₄Al₁₆ oxynitride with 10% N", "family": "silicate glasses and oxynitrides", "design": {"base": "Si", "second": "Al", "second_percent": 16, "third": null, "third_percent": 0, "fourth": null, "fourth_percent": 0, "nitrogen": 10}, "nominal_atomic_percent": {"Al": 5.66, "N": 6.46, "O": 58.18, "Si": 29.7}, "method": "One cell of this glass, which learned potentials quenched from the melt and DFT then relaxed. One cell's values scatter about the glass's. Springs kept the hot anions from pairing. So fast a quench leaves more disorder than a real glass has, and the composition may really crystallise or unmix. VASP then calculated the cells in r²SCAN+rVV10 at one k-point, without spin. A cell counts as relaxed if no force is over 0.15 eV/Å. A learned potential proposes how the ions follow a strain or a field, and directions in which it slides are pinned. That can leave one cell's modulus a fifth too high. The moduli are Voigt's averages, an upper bound. Neighbours are counted within 1.32 times the cation's usual distance to its three nearest anions, and their means are over the cations. The mean bond length averages each kind of bond's median. The formation energy is from the elements' crystals and molecules, whose runs had their own cutoff and k-meshes, with no correction. The electrons' responses are plain r²SCAN's. The spectrum is of independent electrons on a finer mesh, with the empty bands raised by HSE06's shift. Tauc's line is fitted where α is 30,000 to 200,000 per cm, and no gap is given where it ends well below the cells' lowest transitions. The index is at 633 nm, from ε∞ in a finite field, with that spectrum's dispersion.", "check_against_measurements": {"summary": "Against measurements on dense films and bulk glasses of oxides and oxynitrides, this method's mean error, and its root-mean-square error in a change, were: density 1% low and 5% (45 cases); Young's modulus 18% low and 21% (29 cases); index 1% high and 3% (34 cases); dielectric constant κ 3% low and 37% (76 cases); Tauc gap 13% low and 23% (31 cases, and 1 with no value). Over amorphous materials of all sorts, they were 1% high and 2% for 50 bond lengths, and 1% high and 13% for 53 coordination numbers. No formation energy or thermal conductivity was compared.", "properties": {"density": {"bar": "met", "least_change_taken_as_resolved": "12%"}, "Young's modulus": {"bar": "missed, with an error in a change of 21% (23% among films), against a bar of 11% and 64% for predicting no change", "least_change_taken_as_resolved": "26%"}, "refractive index": {"bar": "missed, with an error in a change of 4.1% among films, against a bar of 3.5% and 19% for predicting no change", "least_change_taken_as_resolved": "7%"}, "dielectric constant κ": {"bar": "missed, with an error in a change of 37% (45% among films), against a bar of 15% and 90% for predicting no change", "least_change_taken_as_resolved": "45%"}, "Tauc gap": {"bar": "missed, with an error in a change of 23%, against a bar of 9% and 39% for predicting no change", "least_change_taken_as_resolved": "26%"}, "mean bond length": {"bar": "missed, with an error in a change of 2.7% among films, against a bar of 2% and 22% for predicting no change", "least_change_taken_as_resolved": "4%"}, "mean coordination number": {"bar": "missed, with an error in a change of 13% (15% among films), against a bar of 10% and 69% for predicting no change", "least_change_taken_as_resolved": "17%"}}}, "atoms_in_the_cell": {"Al": 6, "N": 6, "O": 58, "Si": 29}, "density_g_per_cm3": 2.367, "youngs_modulus_gpa": 91.248, "mean_coordination": 4.0, "mean_bond_length_angstrom": 1.655, "formation_energy_ev_per_atom": -2.787, "bulk_modulus_gpa": 53.886, "shear_modulus_gpa": 37.465, "failures": [], "structure_from_the_learned_potential": {"cubic_cell_side_angstrom": 11.164, "positions_angstrom": {"Al": [[4.216, 3.663, 1.985], [3.716, 8.612, 0.271], [8.651, 1.686, 5.114], [6.479, 8.745, 7.034], [1.921, 4.96, 9.789], [8.867, 11.007, 3.231]], "N": [[5.86, 3.496, 2.855], [3.753, 2.094, 1.227], [8.343, 2.799, 1.873], [3.68, 7.408, 1.665], [1.081, 2.299, 1.711], [2.53, 4.66, 2.126]], "O": [[6.209, 6.234, 10.023], [6.989, 4.031, 11.087], [2.325, 1.258, 8.129], [6.764, 10.49, 0.193], [2.94, 5.4, 8.182], [7.434, 8.069, 0.199], [3.231, 1.254, 5.614], [6.833, 7.331, 6.111], [9.114, 10.552, 10.32], [7.612, 1.126, 3.769], [2.407, 6.193, 10.88], [2.206, 9.215, 10.768], [1.503, 3.071, 6.634], [10.588, 4.562, 6.027], [1.144, 3.548, 4.153], [10.218, 0.626, 2.566], [8.007, 1.572, 6.697], [10.743, 9.02, 6.375], [5.895, 5.147, 4.862], [6.006, 0.976, 1.886], [3.953, 0.285, 3.339], [1.178, 10.703, 1.57], [7.046, 0.182, 8.817], [10.279, 8.542, 8.921], [4.905, 9.34, 6.613], [0.301, 0.518, 6.734], [2.803, 9.83, 5.091], [5.474, 5.417, 7.336], [5.795, 8.937, 2.114], [10.995, 2.201, 8.853], [1.029, 7.188, 7.715], [4.048, 3.138, 7.213], [9.656, 3.552, 10.737], [3.231, 7.495, 6.398], [4.546, 8.037, 4.231], [6.998, 8.413, 8.682], [1.349, 0.56, 3.912], [5.966, 6.348, 2.644], [7.937, 4.945, 6.307], [10.663, 4.401, 2.409], [4.84, 4.09, 9.497], [2.218, 3.436, 10.519], [9.531, 11.137, 5.026], [9.667, 6.669, 7.213], [2.037, 0.873, 10.727], [9.38, 10.741, 7.736], [9.258, 4.133, 8.254], [7.863, 1.662, 10.682], [0.361, 10.831, 9.157], [7.345, 10.145, 6.42], [8.154, 5.027, 3.286], [0.318, 4.835, 9.227], [3.798, 10.562, 0.913], [8.26, 9.725, 2.293], [9.433, 2.976, 4.341], [1.807, 5.498, 5.766], [4.978, 8.476, 10.328], [4.608, 4.97, 0.721]], "Si": [[2.244, 6.433, 6.984], [10.399, 3.665, 9.296], [10.722, 7.817, 7.538], [0.916, 4.157, 5.605], [2.262, 2.254, 0.417], [7.652, 0.135, 10.321], [7.126, 9.276, 1.245], [3.135, 5.907, 1.12], [2.817, 0.171, 4.483], [0.626, 0.797, 2.454], [2.817, 2.15, 6.863], [9.232, 3.824, 2.976], [4.396, 4.481, 8.011], [6.885, 2.146, 2.593], [4.986, 7.653, 2.731], [8.256, 3.055, 0.202], [2.18, 10.624, 0.318], [6.422, 7.848, 10.061], [10.364, 10.587, 6.315], [6.558, 5.785, 6.173], [6.519, 5.008, 3.383], [4.406, 0.671, 1.829], [5.711, 4.864, 10.631], [1.061, 3.818, 2.548], [3.91, 8.716, 5.563], [9.383, 5.086, 6.96], [10.099, 10.105, 9.172], [0.74, 0.996, 8.282], [7.748, 0.152, 7.382]]}}, "structure_relaxed_by_dft": {"cubic_cell_side_angstrom": 11.174, "positions_angstrom": {"Al": [[4.222, 3.669, 1.978], [3.735, 8.651, 0.293], [8.67, 1.688, 5.124], [6.482, 8.756, 7.043], [1.922, 4.962, 9.796], [8.877, 11.016, 3.24]], "N": [[5.866, 3.505, 2.85], [3.774, 2.1, 1.203], [8.355, 2.801, 1.875], [3.678, 7.423, 1.673], [1.093, 2.3, 1.718], [2.541, 4.661, 2.114]], "O": [[6.224, 6.243, 10.038], [6.996, 4.033, 11.101], [2.324, 1.25, 8.139], [6.756, 10.509, 0.192], [2.943, 5.403, 8.194], [7.452, 8.092, 0.191], [3.24, 1.249, 5.627], [6.821, 7.343, 6.114], [9.11, 10.563, 10.327], [7.632, 1.135, 3.774], [2.427, 6.194, 10.878], [2.22, 9.222, 10.785], [1.495, 3.06, 6.637], [10.597, 4.564, 6.028], [1.153, 3.56, 4.154], [10.229, 0.624, 2.576], [8.027, 1.571, 6.707], [10.748, 9.019, 6.386], [5.9, 5.152, 4.862], [6.015, 0.977, 1.905], [3.944, 0.294, 3.337], [1.193, 10.72, 1.579], [7.049, 0.18, 8.821], [10.287, 8.545, 8.935], [4.906, 9.351, 6.631], [0.293, 0.511, 6.746], [2.803, 9.838, 5.096], [5.472, 5.422, 7.337], [5.793, 8.944, 2.096], [11.0, 2.199, 8.856], [1.039, 7.199, 7.722], [4.041, 3.142, 7.229], [9.664, 3.553, 10.742], [3.248, 7.488, 6.389], [4.56, 8.064, 4.234], [7.003, 8.416, 8.685], [1.346, 0.567, 3.925], [5.968, 6.362, 2.652], [7.94, 4.959, 6.31], [10.676, 4.403, 2.414], [4.848, 4.103, 9.51], [2.217, 3.438, 10.525], [9.532, 11.14, 5.032], [9.683, 6.665, 7.23], [2.038, 0.872, 10.737], [9.384, 10.74, 7.742], [9.265, 4.126, 8.251], [7.857, 1.664, 10.697], [0.353, 10.84, 9.173], [7.349, 10.151, 6.425], [8.159, 5.033, 3.287], [0.322, 4.834, 9.228], [3.808, 10.571, 0.916], [8.263, 9.744, 2.292], [9.441, 2.984, 4.348], [1.817, 5.49, 5.784], [4.989, 8.479, 10.356], [4.622, 4.985, 0.725]], "Si": [[2.254, 6.441, 6.993], [10.407, 3.666, 9.298], [10.734, 7.819, 7.551], [0.915, 4.156, 5.611], [2.268, 2.256, 0.414], [7.648, 0.14, 10.328], [7.132, 9.295, 1.241], [3.142, 5.923, 1.117], [2.816, 0.17, 4.49], [0.628, 0.802, 2.461], [2.814, 2.147, 6.875], [9.243, 3.827, 2.979], [4.398, 4.488, 8.022], [6.896, 2.152, 2.6], [4.987, 7.668, 2.734], [8.265, 3.056, 0.204], [2.182, 10.635, 0.318], [6.435, 7.859, 10.071], [10.37, 10.588, 6.32], [6.558, 5.793, 6.176], [6.523, 5.016, 3.381], [4.413, 0.679, 1.829], [5.723, 4.873, 10.644], [1.069, 3.822, 2.548], [3.916, 8.729, 5.572], [9.39, 5.088, 6.962], [10.102, 10.11, 9.185], [0.736, 0.991, 8.292], [7.754, 0.148, 7.386]]}}, "run_times": ["melt and quench on the learned potential PET-MAD-S 1.6 (with VASP's single points, to correct its pressure), 6 runs (99 atoms): 5,184 to 7,441 s each on 4 vCPUs (AMD EPYC).", "r²SCAN+rVV10 relaxation in VASP, 6 runs (99 atoms): 277 to 440 s each on 16 vCPUs (AMD EPYC, Intel Xeon).", "r²SCAN response to a field in VASP, 4 runs (99 atoms): 747 to 1,707 s each on 16 vCPUs (AMD EPYC, Intel Xeon).", "r²SCAN response to a field in VASP (again, by damped steps, as the Born charges had missed their sum rule) (99 atoms): 1,882 s on 16 vCPUs (AMD EPYC).", "r²SCAN+rVV10 force constants in VASP, 4 runs (99 atoms): 494 to 765 s each on 16 vCPUs (AMD EPYC).", "r²SCAN+rVV10 elastic constants in VASP, 6 runs (99 atoms): 658 to 1,264 s each on 16 vCPUs (AMD EPYC, Intel Xeon).", "HSE06 levels in VASP, 4 runs (99 atoms): 141 to 241 s each on 16 vCPUs (AMD EPYC, Intel Xeon).", "r²SCAN optical spectrum in VASP, 4 runs (99 atoms): 470 to 830 s each on 16 vCPUs (AMD EPYC, Intel Xeon)."]}